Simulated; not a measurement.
{"formula": "CuBr2·4H2O", "space_group": "P2_1/c", "property": "electric field gradients and quadrupole couplings", "method": {"name": "r²SCAN+U+rVV10 (U = 3 eV on Cu)", "program": "dft", "known_error": "In our tests on 74 crystals, none a known magnet or with a U, 83 quadrupole couplings lay typically 10% from the measured ones, but small ones can be far off, and in four salts with nearly degenerate d orbitals Fe's Mössbauer splittings were mostly 1.6 to 3 times too large."}, "notes": ["The gradients are for atoms at rest. Vzz is the tensor's principal value of largest size. A coupling is the size of eQVzz/h, for the isotope's tabulated quadrupole moment Q (Stone, IAEA, INDC(NDS)-0833, 2021). A site's number counts its element's sites in the structure's order.", "The gradients are those of the magnetic state, whose order, uneven filling of the orbitals or slight distortion can give a site a gradient or an asymmetry that the structure's symmetry forbids. Where it makes a site's atoms differ, the largest is given. An NQR line leaves out the hyperfine field of that order, which would split it.", "Our tests had no ²H. Where water or a CH₃, NH₃ or NH₄ group turns, a measured coupling is an average, and can be far smaller.", "The remaining notes are on the crystal's structure and ground state.", "In our tests on ten oxides and oxychlorides of divalent Cu, the gap in r²SCAN with a U missed measured ones by 0.4 eV on average, and was from 1.0 too narrow to 0.4 too wide.", "r²SCAN+U+rVV10 can choose the wrong magnetic order, or give one to a crystal that really has none."], "caution": "Some of these results are doubtful; see the notes after them.", "structure": {"cell": {"a": 4.096, "b": 7.151, "c": 11.766, "beta": 105.51}, "sites": [["Cu", "2a", 0, 0, 0], ["O", "4e", 0.1575, 0.0611, 0.1692], ["O", "4e", 0.2452, 0.0567, 0.7061], ["H", "4e", 0.0015, 0.5181, 0.2848], ["H", "4e", 0.2104, 0.1904, 0.6871], ["H", "4e", 0.2271, 0.5091, 0.132], ["H", "4e", 0.3798, 0.003, 0.2094], ["Br", "4e", 0.4168, 0.7512, 0.5219]], "relaxed_in": "r²SCAN+U+rVV10 (U = 3 eV on Cu)", "starting_structure": "a calculated one from the Materials Project"}, "values": {"sites": {"Cu": {"Vzz_1e21_V_per_m2": -12.9, "asymmetry": 0.25, "Vzz_axis": "at 88° to its shortest bond (to O)", "isotope": "63Cu", "quadrupole_coupling_size_MHz": 68.5, "highest_NQR_line_MHz": 34.6}, "O1": {"Vzz_1e21_V_per_m2": -10.0, "asymmetry": 0.65, "isotope": "17O", "quadrupole_coupling_size_MHz": 6.19, "highest_NQR_line_MHz": 1.74}, "O2": {"Vzz_1e21_V_per_m2": -12.7, "asymmetry": 0.83, "isotope": "17O", "quadrupole_coupling_size_MHz": 7.88, "highest_NQR_line_MHz": 2.14}, "H1": {"Vzz_1e21_V_per_m2": 2.68, "asymmetry": 0.1, "isotope": "2H", "quadrupole_coupling_size_MHz": 0.185, "highest_NQR_line_MHz": 0.143}, "H2": {"Vzz_1e21_V_per_m2": 3.31, "asymmetry": 0.11, "isotope": "2H", "quadrupole_coupling_size_MHz": 0.229, "highest_NQR_line_MHz": 0.178}, "H3": {"Vzz_1e21_V_per_m2": 3.76, "asymmetry": 0.1, "isotope": "2H", "quadrupole_coupling_size_MHz": 0.26, "highest_NQR_line_MHz": 0.202}, "H4": {"Vzz_1e21_V_per_m2": 2.76, "asymmetry": 0.1, "isotope": "2H", "quadrupole_coupling_size_MHz": 0.191, "highest_NQR_line_MHz": 0.148}, "Br": {"Vzz_1e21_V_per_m2": 23.0, "asymmetry": 0.57, "isotope": "79Br", "quadrupole_coupling_size_MHz": 172, "highest_NQR_line_MHz": 90.5}}}, "ground_state": {"method": "r²SCAN+U+rVV10", "program": "dft", "energy_above_hull_meV_per_atom": 0, "magnetic_order": "antiferromagnetic"}, "notes_on_the_results": {"notes": ["By Löwdin's projections, Cu's d orbitals hold 9.37 electrons, and dxy + dx²−y² − (dxz + dyz)/2 − dz² is −0.57, with z along the axis of Vzz. These counts move charge from anions to cations, so they compare only between sites with like neighbours, and to about 0.03 electron. A positive imbalance makes Vzz more positive, but uneven p orbitals, which aren't counted, often outweigh it.", "Where the asymmetry is near 1, Vzz's sign and axis say little.", "The remaining notes are on the crystal's structure and ground state.", "The electrons with a U may settle in several states, and this is the lowest that a search found in this cell."]}, "run_times": {"this_property": ["r²SCAN+U+rVV10 single point with electric field gradients (60 atoms, 64 k-points, spin-polarised): 63 s on 16 vCPUs (Intel Xeon).", "r²SCAN+U+rVV10 single point (60 atoms, 64 k-points, spin-polarised): 35 s on 16 vCPUs (AMD EPYC).", "Together these used 26 vCPU-minutes."]}}